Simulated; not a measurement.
{"formula": "HfRu2Al10", "space_group": "Cmcm", "property": "orbital make-up of the electronic states", "method": {"name": "r²SCAN, with Löwdin's projections of the states", "program": "our DFT code", "known_error": "In our tests on 61 crystals, our DFT code and VASP agreed within 0.05 eV on a centre and 1 point on a share nine times in ten, but another choice of orbitals often changes a share by 10 to 60% of itself, and typically moves a centre by 0.1 eV, or by 0.3 for an early metal's d and 0.7 for a metal's p."}, "notes": ["Our DFT code projects the states on free atoms' orbitals, made orthogonal by Löwdin's method, and our own script averages over energy, so counts and shares are approximate.", "A shell's centre is the mean energy of the middle 80% of its filled states, over all its element's atoms, and its marks are the means around their 10% and 90% points. Its count includes its share of the bonds, so a formally empty shell has one too.", "Energies are from the Fermi level, and states are counted down to −12 eV, or −17 for Hf 5d and Al 3p. A shell may have gaps between its marks, so its centre is a mean and needn't be a level. Weight in a distant band can pull a mark far out, and the centre too.", "Densities of states are of both spins, and are converged to about 5%, except beside narrow peaks and in dips. Those at the Fermi level are averaged over about 0.1 eV, so beside a steep edge they take in its tail.", "The rest of the states lies in shells that aren't named, such as most elements' outer s, or in no orbital, as between the atoms. Most metals' empty p shells aren't projected on, so their neighbours' counts and shares take in part of that weight.", "These states are calculated without spin–orbit coupling, which would split Hf 5d."], "structure": {"cell": {"a": 8.918, "b": 10.069, "c": 8.99}, "sites": [["Hf", "4c", 0, 0.1325, 0.25], ["Ru", "8d", 0.25, 0.25, 0], ["Al", "8e", 0.2246, 0, 0], ["Al", "8f", 0, 0.1459, 0.5984], ["Al", "8f", 0, 0.3736, 0.0461], ["Al", "8g", 0.1514, 0.6313, 0.25], ["Al", "8g", 0.2198, 0.3651, 0.25]], "relaxed_in": "r²SCAN", "starting_structure": "a calculated one from the Alexandria database"}, "values": {"filled_shells": {"Hf 5d": {"electrons_per_atom": 3.1, "centre_eV": -2.35, "lower_mark_eV": -6.1, "upper_mark_eV": -0.4}, "Ru 4d": {"electrons_per_atom": 7.7, "centre_eV": -3.03, "lower_mark_eV": -5.4, "upper_mark_eV": -1.2}, "Al 3p": {"electrons_per_atom": 2.1, "centre_eV": -4.23, "lower_mark_eV": -8.5, "upper_mark_eV": -1.0}}, "states_at_the_fermi_level_per_eV_per_atom": 0.19, "mean_states_per_eV_per_atom_in_ranges_from_the_fermi_level": {"−1.5 to 0 eV": 0.39, "−0.3 to 0 eV": 0.27, "0 to 0.3 eV": 0.23, "0 to 1.5 eV": 0.32}, "shares_at_the_fermi_level_percent": {"Al 3p": 41, "Hf 5d": 26, "Ru 4d": 16, "the rest": 17}, "states_at_the_fermi_level_per_eV_per_atom_of_its_element": {"Hf 5d": 0.62, "Ru 4d": 0.19, "Al 3p": 0.1}}, "ground_state": {"method": "r²SCAN", "program": "our DFT code", "energy_above_hull_meV_per_atom": 30, "magnetic_order": "none"}, "notes_on_the_results": {"notes": ["Within 1.5 eV of the Fermi level the density of states, per eV and atom and averaged over about 0.1 eV, is highest (0.63) at the lower end of that range. Within 1.5 eV of the Fermi level it is lowest (0.18) at +0.05 eV."]}, "run_times": {"this_property": ["Our DFT code, r²SCAN single point with density of states (26 atoms, 144 k-points, 800-point k-mesh for the density of states): 35 s on 16 vCPUs (AMD EPYC)."]}}